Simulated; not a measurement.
{"material": "amorphous SiO₂/largely crystalline HfO₂ with an oxide layer of 75% Ti and 25% Pr", "family": "dipole layers between amorphous silica and largely crystalline hafnia", "design": {"dopant": "Ti", "codopant": "Pr", "share": 25}, "added_cations_1e14_per_cm2": {"Pr": 1.81, "Ti": 5.44}, "method": "Learned potentials made this structure. NEP89 quenched the two films, and PET-MAD relaxed them, and then, with every mass set to 25 u, melted the middle of the stack at 5000 K, held it at 3200 K for 4.5 ps, cooled it to 1400 K in 9 ps and then to 100 K, and relaxed it. r²SCAN in our DFT code at 500 eV (PAW, Γ point, dipole correction) then relaxed it for up to 12 steps, towards 0.12 eV/Å. Atoms tagged 0 stayed where the potentials put them, and those tagged 2 moved as one body. The undoped stacks' and crystalline oxides' values were calculated beforehand in our DFT code, with the same PAW files. A threshold shift is the vacuum step of a blank, which is the same stack with a layer of HfO₂, less this stack's. The learned potential is poor for open 4f shells, so it melted La in place of Pr, and only the DFT relaxation tells the two apart. There Pr is trivalent, with its 4f electrons held in the core, so their levels are left out of the gap.", "check_against_measurements": "This method missed its check: for six elements, differences between mean shifts were 0.32 V off, where 0.25 was allowed and predicting no change gives 0.44. That supports a large change's direction, and not its size. The other quantities are unchecked. No measured shift was compared for Pr. Measured with Ti alone, in other stacks: about +0.25 V for 1 nm of its oxide (Maeng et al., Applied Physics Letters 96, 082905, 2010).", "limits": "There is no silicon channel, gate metal or fixed charge, and the layer was put at the interface by hand. The potentials have no explicit long-range electrostatics. PET-MAD's energies favour large dipoles more than r²SCAN's do, so it probably exaggerates differences between layers. The slab's free faces can set its gap. The melt's height is fixed by an assumed volume for each oxide, which the added thickness mostly repeats.", "note": "This is one small glass. Its step scatters from glass to glass by 0.6 to 1.2 V, depending on the layer, so only the mean of many is a prediction. A state's shares are as our DFT code divides it among the atoms, and another division would give other shares.", "caution": "Some of these results are doubtful; see the notes after them.", "zero_of_the_shifts": "The blank only adds HfO₂ to HfO₂, which should shift nothing, yet its vacuum step lies 0.26 ± 0.05 V from that of the stack with no layer, for an unknown cause. So the zero of these shifts is unsure by about that much, and those from the blank were mostly more negative than the measured ones. This layer's mean shift is negative from the blank and positive from the stack with no layer, so the calculation doesn't show which way it moves a threshold.", "threshold_shift_of_all_cells_V": {"mean": -0.144, "standard_error": 0.068, "cells": 127, "mean_from_the_stack_with_no_layer": 0.122}, "r2SCAN": {"vacuum_step_hafnia_less_silica_eV": -1.803, "slab_gap_eV": 3.657, "highest_filled_state_shares": {"O": 0.94, "Si": 0.0, "Hf": 0.05, "Pr": 0.0, "Ti": 0.01}, "lowest_empty_state_shares": {"O": 0.21, "Si": 0.01, "Hf": 0.01, "Pr": 0.0, "Ti": 0.76}, "threshold_shift_V": 0.514, "largest_force_left_eV_per_angstrom": 0.047, "dopants": {"Pr": {"effective_coordination_number": 4.37, "oxygen_bond_angstrom": 2.389, "share_of_its_oxygens_on_Si": 0.75, "share_of_its_oxygens_on_Hf": 0.5}, "Ti": {"effective_coordination_number": 4.52, "oxygen_bond_angstrom": 1.878, "share_of_its_oxygens_on_Si": 0.57, "share_of_its_oxygens_on_Hf": 0.24}}, "Si_O_Si_bridges": 40, "oxygens_on_one_Si": 16, "O_O_bonds": 0}, "structure_from_the_learned_potentials": {"cell_angstrom": [10.5, 10.5, 29.0], "elements": "O O O Si O Si Si Si Si O O O Si O O Si O O Si O Si O O Si O Si O Si O Si O O O O O Si O O Si O Si O O O O O O Si O O O O O O O Si O Si Si Si Si O Si O O O O O Si O O O O Hf O Hf Hf O O O O O O O O O Hf Hf O O O Hf O Hf O O O O Hf O Hf O O O Hf O Hf Hf O O O O Hf Hf Hf O Hf Hf O Hf O O O Hf Hf Hf O O O Hf O Hf O O O O O O O O Hf O O O O Pr O O O O O O Ti O O Ti Pr O Ti O O O Ti O Ti O Ti", "tags": "10100111100101111100001100001000111111010101001000010001111010110101010022122122122221112121112222212211211121221221111211112212122111212111122211111111111111111111111", "positions_angstrom": [[3.074, 5.24, 9.924], [8.64, 5.703, 7.492], [2.52, 9.935, 9.087], [5.654, 4.928, 6.682], [6.681, 10.021, 8.792], [6.073, 1.014, 9.097], [1.027, 2.377, 13.804], [10.291, 9.226, 10.636], [1.67, 4.834, 9.192], [6.353, 4.644, 8.129], [8.553, 8.902, 7.374], [1.236, 2.387, 12.188], [1.719, 0.686, 8.473], [7.991, 10.494, 13.905], [5.442, 7.036, 10.502], [9.927, 7.804, 13.087], [4.834, 1.01, 10.161], [8.252, 1.384, 16.349], [2.967, 1.622, 5.904], [2.766, 3.223, 5.593], [8.082, 9.222, 8.871], [2.188, 3.916, 7.962], [7.749, 7.844, 9.641], [0.536, 2.558, 10.77], [8.873, 7.211, 5.345], [7.969, 4.474, 8.339], [9.904, 9.843, 5.333], [2.728, 4.519, 6.547], [9.387, 8.399, 11.689], [0.227, 0.651, 5.874], [0.451, 7.987, 6.714], [4.494, 1.259, 5.411], [9.458, 2.274, 11.038], [9.216, 10.032, 9.714], [8.346, 4.347, 9.869], [2.283, 8.367, 9.319], [1.223, 1.618, 9.673], [6.751, 8.862, 11.949], [8.563, 2.838, 5.951], [3.406, 0.197, 12.288], [8.208, 5.837, 5.921], [7.168, 1.961, 9.842], [2.876, 1.287, 7.498], [5.906, 7.125, 15.452], [8.455, 3.114, 7.565], [5.592, 3.574, 5.817], [10.016, 2.649, 14.286], [9.53, 8.482, 6.16], [0.432, 0.506, 7.49], [6.58, 5.996, 5.874], [1.726, 0.815, 5.212], [0.667, 8.322, 9.623], [4.114, 5.325, 6.808], [0.811, 6.047, 8.501], [7.326, 1.817, 5.536], [6.894, 7.555, 10.984], [4.211, 2.664, 12.297], [4.59, 1.176, 11.779], [6.657, 9.965, 13.147], [1.43, 6.865, 7.249], [8.062, 2.975, 10.687], [1.761, 5.754, 6.098], [6.833, 5.068, 12.528], [0.708, 4.068, 10.218], [8.563, 4.352, 5.265], [0.808, 10.103, 11.54], [5.712, 1.647, 7.649], [2.974, 7.795, 10.663], [5.797, 2.002, 6.078], [7.551, 6.278, 11.752], [2.737, 7.598, 7.879], [9.898, 2.016, 5.57], [8.178, 2.99, 21.975], [9.652, 9.988, 23.359], [4.336, 6.376, 17.737], [9.653, 2.989, 23.359], [1.814, 8.238, 22.256], [6.655, 10.013, 18.155], [0.447, 4.737, 23.727], [2.927, 6.488, 21.972], [2.814, 8.478, 13.746], [5.648, 6.49, 21.778], [8.506, 1.24, 23.788], [3.255, 4.739, 23.786], [8.176, 6.492, 21.976], [6.512, 2.9, 18.143], [5.287, 2.954, 19.751], [2.873, 8.062, 18.026], [0.447, 8.239, 23.73], [7.374, 5.006, 14.046], [5.647, 9.989, 21.778], [5.371, 10.084, 19.729], [6.917, 4.726, 20.087], [0.476, 6.514, 19.732], [0.401, 2.988, 21.771], [5.696, 1.238, 23.735], [2.93, 2.989, 21.971], [8.507, 8.241, 23.788], [4.401, 2.988, 23.362], [4.286, 1.23, 19.52], [7.065, 1.24, 22.263], [3.254, 1.24, 23.785], [1.091, 3.414, 17.628], [1.713, 8.202, 20.089], [7.066, 4.74, 22.262], [0.288, 8.948, 13.903], [5.455, 6.408, 19.574], [0.481, 9.86, 19.504], [0.398, 9.988, 21.773], [0.539, 6.709, 12.7], [0.399, 6.489, 21.773], [8.508, 4.741, 23.787], [7.831, 4.57, 18.235], [7.063, 8.24, 22.265], [1.816, 4.737, 22.256], [1.167, 1.242, 19.972], [0.462, 5.099, 16.867], [8.018, 8.455, 18.543], [9.041, 2.816, 18.921], [4.398, 9.988, 23.363], [6.758, 8.306, 20.185], [1.444, 9.491, 17.84], [1.462, 6.559, 17.931], [7.826, 6.454, 15.537], [1.815, 1.239, 22.256], [9.652, 6.489, 23.359], [1.437, 4.73, 20.189], [5.696, 4.738, 23.732], [9.764, 5.274, 18.748], [4.399, 6.487, 23.362], [5.651, 2.988, 21.778], [7.823, 1.291, 18.285], [4.395, 4.696, 19.724], [6.831, 1.201, 20.173], [3.254, 8.239, 23.784], [9.284, 10.332, 18.464], [0.447, 1.24, 23.727], [0.979, 6.02, 15.219], [7.164, 6.585, 18.355], [8.59, 8.106, 16.627], [0.471, 3.074, 19.474], [2.926, 9.989, 21.972], [8.175, 9.99, 21.975], [5.695, 8.239, 23.737], [6.028, 0.852, 12.513], [7.79, 2.591, 14.473], [3.823, 8.965, 16.516], [2.176, 3.399, 14.301], [6.562, 4.929, 16.603], [4.69, 4.096, 14.958], [7.34, 3.536, 12.041], [4.31, 8.334, 19.427], [1.956, 6.703, 13.881], [5.225, 5.168, 12.364], [9.013, 4.976, 16.381], [4.922, 5.633, 16.122], [9.612, 10.04, 15.598], [5.544, 9.442, 14.201], [3.748, 4.002, 13.456], [8.722, 7.408, 14.055], [1.354, 0.808, 14.256], [3.542, 6.546, 15.13], [3.907, 6.265, 11.116], [9.666, 8.096, 19.628], [4.362, 8.301, 14.978], [2.888, 5.598, 12.704], [1.874, 10.018, 13.025]]}, "structure_after_r2SCAN": {"cell_angstrom": [10.5, 10.5, 29.0], "elements": "O O O Si O Si Si Si Si O O O Si O O Si O O Si O Si O O Si O Si O Si O Si O O O O O Si O O Si O Si O O O O O O Si O O O O O O O Si O Si Si Si Si O Si O O O O O Si O O O O Hf O Hf Hf O O O O O O O O O Hf Hf O O O Hf O Hf O O O O Hf O Hf O O O Hf O Hf Hf O O O O Hf Hf Hf O Hf Hf O Hf O O O Hf Hf Hf O O O Hf O Hf O O O O O O O O Hf O O O O Pr O O O O O O Ti O O Ti Pr O Ti O O O Ti O Ti O Ti", "tags": "10100111100101111100001100001000111111010101001000010001111010110101010022122122122221112121112222212211211121221221111211112212122111212111122211111111111111111111111", "positions_angstrom": [[3.081, 5.235, 9.913], [8.64, 5.703, 7.492], [2.52, 9.93, 9.086], [5.654, 4.928, 6.682], [6.681, 10.021, 8.792], [6.079, 1.01, 9.088], [1.146, 2.29, 13.802], [10.31, 9.156, 10.665], [1.67, 4.833, 9.188], [6.353, 4.644, 8.129], [8.553, 8.902, 7.374], [1.288, 2.385, 12.187], [1.719, 0.686, 8.473], [8.026, 10.415, 13.844], [5.465, 6.956, 10.522], [9.993, 7.614, 13.094], [4.846, 0.997, 10.154], [8.366, 1.107, 16.351], [2.967, 1.622, 5.904], [2.766, 3.223, 5.593], [8.082, 9.222, 8.871], [2.188, 3.916, 7.962], [7.75, 7.813, 9.614], [0.57, 2.553, 10.779], [8.873, 7.211, 5.345], [7.969, 4.474, 8.339], [9.904, 9.843, 5.333], [2.728, 4.519, 6.547], [9.48, 8.228, 11.698], [0.227, 0.651, 5.874], [0.451, 7.987, 6.714], [4.494, 1.259, 5.411], [9.497, 2.242, 11.032], [9.212, 9.972, 9.778], [8.346, 4.314, 9.868], [2.301, 8.361, 9.318], [1.246, 1.603, 9.688], [6.819, 8.785, 11.919], [8.563, 2.838, 5.951], [3.463, 0.058, 12.252], [8.208, 5.837, 5.921], [7.2, 1.919, 9.83], [2.876, 1.287, 7.498], [6.042, 6.88, 15.496], [8.455, 3.114, 7.565], [5.592, 3.574, 5.817], [10.158, 2.592, 14.332], [9.53, 8.482, 6.16], [0.432, 0.506, 7.49], [6.58, 5.996, 5.874], [1.726, 0.815, 5.212], [0.689, 8.297, 9.622], [4.114, 5.325, 6.808], [0.811, 6.047, 8.501], [7.326, 1.817, 5.536], [6.931, 7.472, 10.964], [4.216, 2.582, 12.289], [4.606, 1.095, 11.77], [6.676, 9.862, 13.124], [1.43, 6.865, 7.249], [8.095, 2.927, 10.672], [1.761, 5.754, 6.098], [6.898, 4.969, 12.533], [0.723, 4.063, 10.224], [8.563, 4.352, 5.265], [0.82, 10.031, 11.586], [5.712, 1.647, 7.649], [2.993, 7.781, 10.666], [5.797, 2.002, 6.078], [7.59, 6.202, 11.756], [2.737, 7.598, 7.879], [9.898, 2.016, 5.57], [8.267, 2.647, 22.019], [9.741, 9.646, 23.404], [4.474, 6.043, 17.745], [9.743, 2.646, 23.404], [1.904, 7.896, 22.3], [6.781, 9.699, 18.192], [0.537, 4.394, 23.771], [3.017, 6.146, 22.016], [2.93, 8.291, 13.773], [5.738, 6.148, 21.822], [8.596, 0.897, 23.832], [3.345, 4.396, 23.83], [8.265, 6.149, 22.02], [6.65, 2.591, 18.161], [5.43, 2.625, 19.777], [2.998, 7.724, 18.062], [0.536, 7.897, 23.774], [7.525, 4.877, 14.024], [5.737, 9.646, 21.823], [5.498, 9.768, 19.765], [7.038, 4.381, 20.122], [0.603, 6.173, 19.769], [0.49, 2.645, 21.816], [5.785, 0.896, 23.779], [3.019, 2.646, 22.015], [8.596, 7.898, 23.832], [4.491, 2.645, 23.406], [4.416, 0.908, 19.556], [7.154, 0.897, 22.308], [3.344, 0.897, 23.829], [1.225, 3.111, 17.65], [1.833, 7.851, 20.139], [7.156, 4.397, 22.306], [0.434, 8.725, 13.886], [5.567, 6.073, 19.606], [0.6, 9.519, 19.54], [0.488, 9.645, 21.817], [0.509, 6.41, 12.798], [0.488, 6.147, 21.817], [8.597, 4.399, 23.831], [7.959, 4.263, 18.256], [7.152, 7.898, 22.309], [1.906, 4.394, 22.3], [1.281, 0.905, 20.014], [0.597, 4.793, 16.871], [8.139, 8.15, 18.626], [9.176, 2.492, 18.945], [4.488, 9.646, 23.407], [6.872, 7.987, 20.234], [1.591, 9.152, 17.909], [1.617, 6.2, 17.99], [7.952, 6.206, 15.568], [1.905, 0.897, 22.3], [9.741, 6.147, 23.403], [1.538, 4.384, 20.237], [5.786, 4.396, 23.776], [9.902, 4.954, 18.735], [4.489, 6.145, 23.406], [5.74, 2.645, 21.822], [7.957, 0.98, 18.285], [4.525, 4.364, 19.754], [6.953, 0.877, 20.205], [3.343, 7.896, 23.828], [9.393, 10.004, 18.525], [0.536, 0.897, 23.771], [1.115, 5.929, 15.339], [7.287, 6.26, 18.425], [8.684, 7.8, 16.71], [0.608, 2.737, 19.487], [3.016, 9.646, 22.016], [8.265, 9.647, 22.019], [5.784, 7.896, 23.781], [6.02, 0.741, 12.526], [7.955, 2.467, 14.508], [3.941, 8.63, 16.543], [2.281, 3.315, 14.34], [6.713, 4.645, 16.596], [4.873, 3.846, 14.931], [7.369, 3.435, 12.045], [4.439, 8.006, 19.453], [2.002, 6.565, 13.911], [5.291, 5.103, 12.439], [9.143, 4.704, 16.374], [5.061, 5.365, 16.106], [9.482, 9.645, 15.512], [5.645, 9.242, 14.211], [3.853, 3.927, 13.466], [8.789, 7.395, 14.147], [1.481, 0.706, 14.182], [3.706, 6.263, 15.042], [3.905, 6.238, 11.128], [9.796, 7.758, 19.671], [4.484, 8.051, 14.979], [2.92, 5.498, 12.672], [1.955, 9.87, 13.02]]}, "notes_on_the_results": {"known_limit": "Where our DFT code holds a lanthanide's 4f shell in the core, it uses pslibrary's PAW files with an added f projector. That projector was set by agreement with VASP, so a repeat in VASP isn't wholly independent. "}, "run_times": ["melt and quench of 2 cells with the learned potential PET-MAD, 64 runs (167 atoms): 2,218 to 6,392 s each on 4 vCPUs (AMD EPYC, Intel Xeon).", "r²SCAN relaxation in our DFT code, 128 runs (167 atoms): 130 to 1,013 s each on 16 vCPUs (AMD EPYC, Intel Xeon).", "HSE06 single point in our DFT code, 4 runs (167 atoms): 500 to 757 s each on 16 vCPUs (AMD EPYC)."]}